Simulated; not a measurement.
{"formula": "CePO4", "space_group": "P2_1/c", "property": "relaxed structure and ground state", "method": {"name": "r²SCAN+D4", "program": "dft", "in_general": "The crystal is relaxed with density functional theory in a plane-wave PAW code, using r²SCAN+D4, with spin. That is r²SCAN, a meta-GGA functional, with the D4 correction for dispersion forces. DFT starts from a learned potential's guess (PET-MAD or PET-OMat) where that lies near the starting structure, and from the starting structure too where the guess goes far. A few collinear magnetic orders are tried wherever a moment survives, and the relaxation keeps the starting symmetry unless such an order lowers it. All this is at 0 K, for perfectly ordered crystals, without zero-point energy, spin–orbit coupling or a Hubbard U. D4 adds an attraction between pairs of atoms, whose strength goes by their elements, their numbers of neighbours and their estimated charges, and a term for triples. For many elements the pairs' strength can change abruptly with the number of neighbours, which put steps of up to 40 meV per atom in the energies of their measured crystals as we scaled the cells. Such steps turned up with Be, Na, Mg, K, Ca, Cr, Mn, Fe, Co, Ni, Rb, Sr, Tc, Ru, Pd, In, Sn, Cs, Ba, Eu, Re, Os, Tl and Pb, though seldom with some of them. Smaller ones, of up to about 7 meV per atom, also turned up with some of the other elements, most often Mo and W."}, "notes": ["r²SCAN leaves the 4f electron of trivalent Ce at the Fermi level, which can make an insulator a metal. A partly filled 4f shell has several states in r²SCAN, and a calculation can end in one that is up to 0.1 eV per atom above the lowest."], "caution": "Some of these results are doubtful; see the notes after them.", "values": {"volume_Å3_per_atom": 12.48, "density_g_per_cm3": 5.21, "formation_energy_eV_per_atom": -3.291, "band_gap_eV": 0.94, "least_direct_gap_eV": 0.94, "magnetic_order": "ferromagnetic", "net_spin_moment_μB_per_formula_unit": 1.0, "largest_atomic_spin_moment_μB": 0.95}, "structure": {"cell": {"a": 6.46, "b": 7.022, "c": 8.198, "beta": 126.37}, "sites": [["Ce", "4e", 0.1826, 0.1595, 0.2839], ["P", "4e", 0.3076, 0.6637, 0.1947], ["O", "4e", 0.1159, 0.6681, 0.6173], ["O", "4e", 0.1937, 0.5065, 0.2501], ["O", "4e", 0.3314, 0.6067, 0.0251], ["O", "4e", 0.4167, 0.2145, 0.1278]], "relaxed_in": "r²SCAN+D4", "starting_structure": "a measured one from the Crystallography Open Database", "before_relaxation": {"space_group": "P2_1/c", "cell": {"a": 6.465, "b": 7.016, "c": 8.215, "beta": 126.52}, "sites": [["Ce", "4e", 0.1817, 0.1591, 0.2818], ["P", "4e", 0.3077, 0.6635, 0.1953], ["O", "4e", 0.1171, 0.668, 0.6189], ["O", "4e", 0.195, 0.5055, 0.2492], ["O", "4e", 0.3297, 0.6054, 0.0255], ["O", "4e", 0.416, 0.2164, 0.1268]]}}, "measured": ["Measured at an unlisted temperature: a = 6.465 Å, b = 7.016 Å, c = 8.215 Å and β = 126.52° (Ni et al., American Mineralogist 80, 21, 1995; COD 9001648). The relaxed volume is the same. In the measured cell, the relaxed fractional coordinates put every atom within 0.02 Å of its measured place."], "notes_on_the_results": {"notes": ["Relaxed CePO₄: space group P2_1/c, 24 atoms in the primitive cell, 12.48 Å³ per atom, 5.21 g/cm³", "Neighbours: Ce has 9 O at 2.44 to 2.77 Å [1 more O at 3.19 Å]. P has 4 O (1 at 1.53, 2 at 1.54 and 1 at 1.55 Å). O1 has 1 P at 1.55 Å and 3 Ce (1 at 2.58, 1 at 2.65 and 1 at 2.77 Å). O2 has 1 P at 1.54 Å and 2 Ce at 2.46 and 2.52 Å. O3 has 1 P at 1.54 Å and 2 Ce at 2.46 and 2.57 Å. O4 has 1 P at 1.53 Å and 2 Ce at 2.44 and 2.52 Å.", "Formation energy: −3.291 eV per atom, from fcc Ce (space group Fm-3m), black P (space group Cmce; measured enthalpies usually start from red P or else from white P, which lies higher) and O₂ molecules.", "Magnetism: undecided, since the lowest states are too close to rank with confidence. One has opposed spins and no net moment, and the results here are for another, which is ferromagnetic, with a net moment of 1.00 μB per formula unit (μ₀M = 0.156 T). The moments within atomic spheres, whose radii are about 0.4 of each atom's shortest bond and so grow with it, are Ce 0.95 μB.", "This is the lowest state found from 14 collinear starts. On the structure relaxed from parallel spins, rougher runs with fewer k-points give the states these energies in meV per Ce, by the share of Ce–Ce pairs that are opposed: none at 4.08 Å, all at 4.14 Å, none at 4.29 Å and all at 5.36 Å, −0.9; half at 4.08 Å, none at 4.14 Å, half at 4.29 Å and half at 5.36 Å, −0.7; half at 4.08 Å, all at 4.14 Å, half at 4.29 Å and half at 5.36 Å, −0.6; none at 4.08 Å, none at 4.14 Å, all at 4.29 Å and none at 5.36 Å, −0.5; all at 4.08 Å, all at 4.14 Å, all at 4.29 Å and none at 5.36 Å, −0.3; parallel, 0. With the full k-points, and relaxed only where that promised a gain, the best other state lies 0.1 meV per Ce higher. The gap depends on the order: in r²SCAN+D4 and on the same k-points, the other state, with opposed spins and no net moment, has a gap that is 0.06 eV wider. In the rougher runs, an opposed order at −0.3 meV per Ce has a gap in r²SCAN+D4 that is 0.11 eV wider than parallel spins'. The list leaves out further states, from −0.1 up.", "Band gap (r²SCAN+D4): 0.94 eV, direct, at the zone-boundary point k = (0.5, 0, 0). Both edges belong to the majority spin. Here k is in the reciprocal axes of the conventional cell."]}, "run_times": {"this_calculation": ["The learned potential PET-MAD, first guess at the structure, which DFT may not use (24 atoms): 14 s on 4 vCPUs (AMD EPYC).", "r²SCAN+D4 single point, 20 runs (spin-polarised): from 22 s (24 atoms, 40 k-points, light settings) to 5.1 min (24 atoms, 192 k-points) on 16 vCPUs, summing to 34 min.", "r²SCAN+D4 single point (24 atoms, 40 k-points, light settings): 52 s on 4 vCPUs (Intel Xeon).", "r²SCAN+D4 relaxation, with its SCF unconverged (24 atoms, 60 k-points, spin-polarised): 2.6 min on 16 vCPUs (AMD EPYC).", "r²SCAN+D4 relaxation (24 atoms, 60 k-points, spin-polarised, 7 steps): 9.1 min on 16 vCPUs (Intel Xeon).", "r²SCAN+D4 single point with band energies, 2 runs (24 atoms, 144 k-points, spin-polarised): 5.1 min (bands at 42 k-points) and 5.8 min (bands at 162 k-points) on 16 vCPUs.", "Together these used 15 vCPU-hours."]}}